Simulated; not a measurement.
{"formula": "Ra(AsF6)2", "space_group": "P1", "property": "relaxed structure and formation energy", "method": {"name": "r²SCAN+rVV10", "program": "dft", "known_error": "On layered crystals in our tests, it missed measured formation enthalpies by 0.08 eV per atom and volumes by 1.9% on average; but in 131 F-rich crystals, r²SCAN+rVV10, mostly without a U, made every volume smaller than the measured one, by 6% on average."}, "notes": ["The values with spin–orbit coupling rest on a further run, with no atom moved. All the others leave it out.", "The hull is built from a list of measured and predicted phases of these elements, in the same method. Most of those were relaxed by a learned potential and then loosely by DFT, which in a few left the potential's cell as it was.", "A label such as As1 counts that element's sites, in the structure's order.", "The formation energy is relative to bcc Ra, grey As and F₂ molecules.", "Nearly all the compounds of Ra from which the hull is built are copies of like elements' compounds, so a missing competing phase is likelier than usual.", "Radium has no stable isotope, so this crystal is radioactive.", "The gap of a halide in r²SCAN+rVV10 is typically 25 to 35% too narrow, by our tests."], "values": {"formation_energy_eV_per_atom": -2.763, "energy_above_hull_meV_per_atom": 0, "cohesive_energy_eV_per_atom": 3.99, "band_gap_eV": 6.38, "gap_is_direct": false, "least_direct_gap_eV": 6.41, "density_g_per_cm3": 4.56, "volume_Å3_per_atom": 14.67, "magnetic_order": "none", "formation_energy_with_spin_orbit_eV_per_atom": -2.76, "band_gap_with_spin_orbit_eV": 6.38, "least_direct_gap_with_spin_orbit_eV": 6.41, "dimensions_of_bonding": 2, "is_polar": true, "nearest_neighbours_Å": {"As–F": 1.68, "Ra–F": 2.83}, "neighbours": {"Ra": "12 F at 2.83 to 3.03 Å [2 more F at 3.61 to 3.69 Å]", "As1 and As2": "6 F at 1.68 to 1.82 Å [AsF₆ octahedron, angles 84 to 96°]", "F1, F6, F7 and F9": "1 As at 1.80 to 1.82 Å and 2 Ra at 2.83 to 3.03 Å", "F2, F4, F5 and F10": "1 As at 1.68 to 1.70 Å", "F3, F8, F11 and F12": "1 As at 1.73 to 1.75 Å and 1 Ra at 2.91 to 2.96 Å"}, "lowest_mixture_of_other_formulas": [{"formula": "AsF5", "space_group": "P6_3/mmc", "share_of_atoms": 0.8, "formation_energy_eV_per_atom": -2.247, "structure_is_from": "the Materials Project"}, {"formula": "RaF2", "space_group": "Fm-3m", "share_of_atoms": 0.2, "formation_energy_eV_per_atom": -4.109}], "energy_above_that_mixture_meV_per_atom": -143}, "structure": {"cell": {"a": 5.051, "b": 5.407, "c": 9.507, "alpha": 76.57, "beta": 75.61, "gamma": 62.06}, "sites": [["Ra", "1a", 0, 0, 0], ["As", "1a", 0.3068, 0.3102, 0.266], ["As", "1a", 0.3051, 0.454, 0.732], ["F", "1a", 0.0281, 0.5313, 0.8989], ["F", "1a", 0.067, 0.7616, 0.6452], ["F", "1a", 0.1319, 0.2626, 0.7036], ["F", "1a", 0.1659, 0.1374, 0.4118], ["F", "1a", 0.2438, 0.5794, 0.3524], ["F", "1a", 0.3839, 1.0522, 0.153], ["F", "1a", 0.4616, 0.4767, 0.0997], ["F", "1a", 0.4652, 0.6278, 0.7929], ["F", "1a", 0.5226, 0.1416, 0.8455], ["F", "1a", 0.5831, 0.3602, 0.5862], ["F", "1a", 0.6787, 0.1126, 0.2967], ["F", "1a", 0.9583, 0.5076, 0.2026]], "relaxed_in": "r²SCAN+rVV10", "before_relaxation": {"source": "a guess, made by putting other elements into another crystal's structure, with its cell estimated from like compounds, by learned potentials and a fit to DFT's volumes", "space_group": "P1", "cell": {"a": 5.354, "b": 5.463, "c": 9.332, "alpha": 76.2, "beta": 79.58, "gamma": 60.94}, "sites": [["Ra", "1a", 0, 0, 0], ["As", "1a", 0.3274, 0.2608, 0.2649], ["As", "1a", 0.3308, 0.4324, 0.7326], ["F", "1a", 0.0774, 0.5042, 0.8957], ["F", "1a", 0.1047, 0.7613, 0.6452], ["F", "1a", 0.153, 0.2664, 0.6913], ["F", "1a", 0.2138, 0.0753, 0.4086], ["F", "1a", 0.2334, 0.5435, 0.349], ["F", "1a", 0.4219, 0.9983, 0.1517], ["F", "1a", 0.4529, 0.442, 0.1011], ["F", "1a", 0.4997, 0.5783, 0.8071], ["F", "1a", 0.5382, 0.1, 0.8493], ["F", "1a", 0.5876, 0.341, 0.5913], ["F", "1a", 0.6799, 0.0823, 0.3115], ["F", "1a", 0.9913, 0.4423, 0.1875]]}}, "notes_on_the_results": {"notes": ["DFT reaches this structure both by itself and after a learned potential has taken the relaxation's first steps. No distortion of lower symmetry was looked for, except any that an order of spins or orbitals brings, so the crystal may be unstable against one.", "Through its 12 F, Ra shares faces with 2 As, edges with 2 Ra and 2 As, and corners with 4 Ra and 2 As. Through its 6 F, each As shares a face with 1 Ra, an edge with 1 Ra, and a corner with 1 Ra.", "The strongest bonds, judged by their lengths, form layers, and the shortest contact between those is F–F at 2.76 Å.", "Another structure of this formula, one built by analogy with a form of BaAs₂F₁₂, in space group Pm-3m, lies 59 meV per atom above the crystal.", "No moments survive from a start with parallel spins.", "The band gap is indirect, from the zone-boundary point k = (0, 0.5, 0.5) to Γ. The least direct gap lies at Γ. Here k is in the reciprocal axes of the conventional cell."]}, "run_times": {"relaxation_and_ground_state": ["The learned potential PET-MAD, first guess at the structure, which DFT may not use (15 atoms): 19 s on 4 vCPUs (AMD EPYC).", "r²SCAN+rVV10 single point, 2 runs (15 atoms, 60 k-points, spin-polarised): 34 to 40 s each on 16 vCPUs (AMD EPYC).", "r²SCAN+rVV10 single point (15 atoms, 32 k-points): 54 s on 4 vCPUs (Intel Xeon).", "r²SCAN+rVV10 relaxation, 4 runs (15 atoms): from 49 s (192 k-points, 2 steps) to 3.9 min (60 k-points, 20 steps) on 16 vCPUs (AMD EPYC), summing to 6.9 min.", "r²SCAN+rVV10 single point with band energies, 2 runs (15 atoms, 60 k-points): 19 s (bands at 37 k-points) and 35 s (bands at 132 k-points) on 16 vCPUs (AMD EPYC).", "r²SCAN+rVV10+SOC single point with band energies (15 atoms, 32 k-points, bands at 12 k-points): 36 s on 16 vCPUs (AMD EPYC).", "Together these used 2.7 vCPU-hours."]}}